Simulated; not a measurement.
{"formula": "Sr6TeSe5", "space_group": "C2/m", "property": "refractive index and optical absorption", "method": {"name": "r²SCAN+rVV10 by independent particles, moved to HSE06's gap, without excitons, local fields, phonons or spin–orbit coupling", "program": "dft", "known_error": "In our tests on 54 crystals with direct gaps over 1.2 eV, it missed the refractive index measured below the gap by 3% on average, while Abbe numbers were about a quarter too high, and absorption near the edge was often only half the measured."}, "notes": ["If p, d or f levels of Te form a band edge, spin–orbit coupling mixes them, which can brighten a weak or forbidden transition, though not one that parity forbids, and can shrink the spread between polarisations.", "The onsets share the error of HSE06's gap. In our tests on 150 semiconductors to which it gave 1 to 4 eV, HSE06 missed the measured gap by 0.3 eV on average, and was up to about 1 eV too narrow in ionic ones.", "Coordinates of k are in the reciprocal axes of the conventional cell.", "The remaining notes are on the crystal's structure and ground state.", "The gap in r²SCAN+rVV10 is typically 20 to 30% too narrow, by our tests.", "With spin–orbit coupling a gap in r²SCAN+rVV10 is usually too narrow, so it needn't be nearer the real one than the gap without."], "caution": "Some of these results are doubtful; see the notes after them.", "structure": {"cell": {"a": 7.737, "b": 13.398, "c": 7.733, "beta": 109.5}, "sites": [["Sr", "4i", 0.2582, 0, 0.7443], ["Sr", "8j", 0.2432, 0.3281, 0.7456], ["Te", "2a", 0, 0, 0], ["Se", "2d", 0, 0.5, 0.5], ["Se", "4g", 0, 0.3333, 0], ["Se", "4h", 0, 0.1649, 0.5]], "relaxed_in": "r²SCAN+rVV10", "starting_structure": "a calculated one from the Alexandria database"}, "values": {"refractive_index_at_long_wavelengths": 2.2, "electronic_permittivity": 4.86, "refractive_index_at_589_nm": 2.32, "birefringence_at_long_wavelengths": 0.0, "birefringence_at_589_nm": 0.001, "abbe_number": 13, "onset_of_direct_absorption_at_1_per_μm_eV": 3.42, "onset_above_band_gap_eV": 0.54, "onset_of_direct_absorption_at_10_per_μm_eV": 3.73, "direct_absorption_at_589_nm_per_μm": 0, "efficiency_of_an_ideal_solar_cell_0.5_μm_thick_by_direct_absorption_percent": 1.4}, "ground_state": {"method": "r²SCAN+rVV10", "program": "dft", "energy_above_hull_meV_per_atom": 13, "magnetic_order": "none"}, "notes_on_the_results": {"notes": ["Every transition is moved up by 0.46 eV, which makes the least direct gap 3.36 eV, as in HSE06. The band gap in HSE06 is 2.88 eV, and without phonons nothing is absorbed between the two.", "The transition across r²SCAN+rVV10's least direct gap, at the zone-boundary point k = (0, 1, 0), is forbidden or nearly so: its Kane energy 2|p|²/m is under 0.01 eV. The first transition at that point whose mean Kane energy is 1 eV or more lies 0.06 eV higher.", "Some polarisation reaches 1 per μm at 3.38 eV, and at 3.48 eV all of them do, a spread of 0.10 eV. The first polarisation lies at 26° from c and the last along b, 90° apart.", "Up to 10 eV, the mean ε₂, smoothed, has a peak of 7.5 at 6.5 eV.", "Sunlight (AM1.5G) offers 2.5 mA/cm² above the band gap of 2.88 eV, of which a film 500 nm thick on a mirror, with no reflection at its front, absorbs 0.6 by direct transitions. With only the radiative loss of a perfect absorber with that gap, a film's efficiency would be 1.4%. With so indirect a gap a real film also absorbs with a phonon's help, as silicon does, and could be far more efficient.", "Spin–orbit coupling, which is left out, narrows the least direct gap by 0.15 eV, and may move the onsets by as much."]}, "run_times": {"this_property": ["HSE06 single point with band energies (12 atoms, 3×3×3 k-mesh, bands at 4 k-points): 37 s on 16 vCPUs (AMD EPYC).", "r²SCAN+rVV10 single point with independent-particle optics, 2 runs (12 atoms, 60 k-points): 60 s (1 k-point for the optics, 58 empty bands) and 16 min (96 empty bands) on 4 vCPUs (AMD EPYC).", "Together these used 78 vCPU-minutes."]}}